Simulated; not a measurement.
{"film": "amorphous InGaZnO₄", "defect": "one added H", "method": "Plane-wave PAW DFT in VASP 6.6.1, with the potentials In_d, Ga_d_GW, Zn, O and H, at 450 eV, in a periodic amorphous cell of about 72 metal atoms, made self-consistent at the one k-point (¼, ¼, ¼). Each run begins with a rough one in PBEsol, which in a charged cell gives a BRMIX warning, as it starts from neutral atoms. Every run is a single point at a structure that r²SCAN relaxed in our DFT code, in a cell that a learned potential had quenched. A defect's structure is a minimum from a search about one site. It needn't be the lowest there, nor its charge the stable one. The cell has one defect for about 100 O, and a uniform background cancels any charge. Its O are matched to the perfect film's by the least movement, which also names any vacant site, and a distance from the defect is from the nearest of that site and its H. r²SCAN and LAK are meta-GGAs, and HSE06 is a screened hybrid. A quadrupole coupling, as NMR sees it, is C_Q = eQV_zz/h, where V_zz is the largest principal value in size of the electric field gradient at the nucleus, with the atoms at rest and no spin. η is that tensor's asymmetry, from 0 to 1, and near 1 the sign of C_Q means little. Q is 2.85783 for ²H, −25.58 for ¹⁷O, 772 for ¹¹⁵In, 107 for ⁷¹Ga and 122 for ⁶⁷Zn, in mb (Pyykkö, Mol. Phys. 116, 1328, 2018), the last good to 8%. The cores are frozen, so their polarisation is left out. The atoms described are any H, any hydroxyl's O, the nearest metal to any H on metal and, where electrons are trapped, the nearby metal or pair of metals whose spheres gain most s electrons in r²SCAN. Beside an H, those must also match the metals that hold the electrons in our DFT code. If that leaves no O or no metal, the most changed one is added, which is that within 4 Å whose 1s level the defect moves most, up or down. In, Ga and Zn count as bonded to O within 2.65, 2.35 and 2.5 Å, and to H within 2.45, 2.2 and 2.25, and H to O within 1.3.", "film's_making": "The film is modelled by 8 cubic, periodic and stoichiometric cells of 168 atoms, with no surface and no hydrogen of their own. A learned potential cooled each from a melt, at 10 K/ps from 1,900 to 700 K, at no pressure. r²SCAN relaxed the cells to zero pressure, though a cube keeps a shear stress of about 1 GPa, and aged them: it put a vacancy (neutral, and +2) or a proton at each O, or a hydride beside each metal atom, relaxed, undid that and relaxed again, and kept any form that was over 0.04 eV lower with no O–O or metal–metal bond. A wider search can still find lower ones. A sputtered or ALD film isn't made so, and its structure may differ.", "known_errors": "Against PySCF's r²SCAN with all electrons in 11 small molecules, the gradients at In, Ga and Zn were on average 10 to 12% too small with the usual potentials, and 2 to 4% with semicore ones, which free the next s and p shells. With either they were about 4% too small at O, and 3% too large at H. In four cells of amorphous InGaZnO₄, semicore potentials raised In's by 10%, Ga's by 9% and Zn's by 4%. No value here is corrected for that. In five defects' cells with the usual potentials, a cutoff of 600 eV or four k-points moved an element's in r²SCAN by under 1% on average. No larger cell was tried, and no second code has repeated a film.", "lab_check": "Against seven measured couplings of Zn, Ga and O in crystalline oxides and hydroxides, r²SCAN's median miss was 20%, which misses our bar of 15%, LAK's 20% and HSE06's 18%. r²SCAN's were 20 to 26% too small at three Ga, 43% at the one Zn, and up to 17% too large at three O. With semicore potentials, which we tried afterwards, its median miss was 18%. We found none at In or H, or in a film.", "series": "Quadrupole couplings: added H atoms in amorphous InGaZnO₄", "cell": {"name": "cell 1, site 81", "atoms_with_no_defect": "In24 Ga24 Zn24 O96", "side_Å": 12.93, "film's_density_g/cm³": 5.84}, "charge": "+1", "hydrogen_is": "a hydroxyl", "atoms_within_4_Å_of_the_defect_or_described_below,_by_their_numbers_in_this_cell,_xyz_in_Å": "H 168: 0.00 0.00 0.00; O 136: -0.67 0.70 -0.18; O 130: 1.61 -1.20 -0.08; Zn 67: -1.78 -0.44 -1.24; O 81: -1.20 -0.69 2.08; In 0: 0.99 -1.03 2.10; In 8: 0.72 2.46 0.38; Ga 44: -1.87 0.97 1.55; O 158: 1.68 1.02 1.78; In 7: 1.55 -0.03 -2.17; O 128: -0.33 -1.13 -2.40; O 77: 2.24 1.40 -0.88; O 117: -2.04 -2.32 -0.42; O 100: -0.94 2.54 1.75; Zn 68: 3.23 0.38 0.55; Ga 41: 2.00 -2.96 -0.50; Zn 61: -1.30 -3.27 1.13; O 102: 0.56 1.22 -3.52; O 148: -3.43 1.50 0.63; O 141: 0.31 -3.76 -0.51; O 145: 0.08 3.55 -1.38; O 156: 0.29 -3.08 2.36; In 2: -0.99 -3.13 -2.14", "about_this_form": ["A wider search in r²SCAN has since found a lower form at this site and charge."], "nuclei": [{"nucleus": "²H of atom 168", "is": "a hydroxyl's H", "neighbours_(and_how_many_O_each_metal_has)": "nearest O at 0.979 and 2.01 Å; its O has Zn at 1.91 Å (4 O), Ga at 2.13 Å (5 O), In at 2.31 Å (6 O)", "C_Q_MHz": {"r²SCAN": 0.252, "LAK": 0.251, "HSE06": 0.254}, "η": {"r²SCAN": 0.04, "LAK": 0.04, "HSE06": 0.03}}, {"nucleus": "¹⁷O of atom 136", "is": "a hydroxyl's O", "neighbours_(and_how_many_O_each_metal_has)": "Zn at 1.91 Å (4 O), Ga at 2.13 Å (5 O), In at 2.31 Å (6 O); H at 0.979 Å", "from_the_defect_Å": 0.98, "in_the_perfect_film": "Zn at 1.84 Å (4 O), Ga at 1.91 Å (5 O), In at 2.15 Å (6 O)", "moved_from_there_Å": 0.24, "in_the_perfect_film_in_r²SCAN": {"C_Q_MHz": 4.85, "η": 0.65}, "C_Q_MHz": {"r²SCAN": -5.77, "LAK": -6.14, "HSE06": -5.75}, "η": {"r²SCAN": 0.68, "LAK": 0.59, "HSE06": 0.7}}, {"nucleus": "⁶⁷Zn of atom 67", "is": "the most changed metal within 4 Å", "neighbours": "O at 1.88, 1.91, 1.98 and 2.06 Å; nearest metal In at 2.92 Å", "from_the_defect_Å": 2.21, "in_the_perfect_film": "O at 1.84, 1.95, 1.98 and 2.06 Å; nearest metal Ga at 2.93 Å", "moved_from_there_Å": 0.19, "in_the_perfect_film_in_r²SCAN": {"C_Q_MHz": -27.5, "η": 0.73}, "C_Q_MHz": {"r²SCAN": -26.3, "LAK": -26.3, "HSE06": -27.5}, "η": {"r²SCAN": 0.65, "LAK": 0.66, "HSE06": 0.61}}], "other_atoms_within_4_Å": {"columns": "the atom (and its neighbours), its distance from the defect in Å, C_Q in MHz in the perfect film in r²SCAN, the same here in r²SCAN, LAK and HSE06, and η here in r²SCAN", "rows": ["O 130 (In2GaZn) 2.01 4.51 4.36 4.13 4.57 0.40", "O 81 (InGa2) 2.50 4.93 4.91 4.63 5.15 0.25", "In 0 (6 O) 2.54 -135 -97 -97 -103 0.54", "In 8 (6 O) 2.59 -133 -151 -148 -160 0.73", "Ga 44 (5 O) 2.62 -8.8 18.8 19.1 19.4 0.81", "O 158 (In3Zn) 2.65 -1.92 -1.81 -1.76 -1.88 0.87", "In 7 (5 O) 2.67 272 -248 -247 -264 0.68", "O 128 (In3Zn) 2.67 -2.24 2.40 2.32 2.49 0.80", "O 77 (In2Zn2) 2.78 -3.35 -3.57 -3.29 -3.76 0.50", "O 117 (In2Zn2) 3.12 1.78 1.88 1.72 2.02 0.26", "O 100 (In2Ga) 3.22 4.11 4.40 4.06 4.70 0.70", "Zn 68 (5 O) 3.30 -22.7 -22.4 -22.8 -23.2 0.33", "Ga 41 (4 O) 3.60 -8.0 -8.5 -8.5 -8.9 0.70", "Zn 61 (5 O) 3.70 -17.1 -15.5 -15.8 -15.9 0.46", "O 102 (In2Zn) 3.77 3.34 3.37 3.07 3.58 0.16", "O 148 (Ga2Zn) 3.80 5.11 4.67 4.39 4.80 0.22", "O 141 (InGa2Zn) 3.80 3.98 3.71 3.57 3.84 0.69", "O 145 (In2Zn2) 3.81 -2.95 -3.19 -3.17 -3.32 0.03", "O 156 (In2Zn2) 3.89 -1.79 -1.67 -1.58 -1.80 0.51", "In 2 (5 O) 3.92 236 237 236 250 0.72"]}, "run_times": ["r²SCAN ground state, with core levels and field gradients, in VASP, 2 runs (168 to 169 atoms): 571 to 577 s each on 16 vCPUs (AMD EPYC, Intel Xeon).", "LAK ground state, with core levels and field gradients, in VASP (169 atoms): 769 s on 16 vCPUs (Intel Xeon).", "HSE06 ground state, with core levels and field gradients, in VASP (169 atoms): 3,502 s on 16 vCPUs (Intel Xeon)."]}